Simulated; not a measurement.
{"formula": "PtAuBi6", "space_group": "R-3", "property": "optical response and colour of a metal", "method": {"name": "r²SCAN+rVV10", "program": "dft", "known_error": "In our tests on 21 metals, its reflectance near 633 nm missed the measured one by 4 percentage points in the median, but by 19 to 28 in copper, TiN and AuAl₂, and in an earlier test by 38 in VN."}, "notes": ["The spectrum is that of independent particles, without local fields or spin–orbit coupling. The free electrons' damping isn't calculated, but taken as 0.1 eV. The transitions between bands are smeared by 0.1 eV, and their lifetimes, which would smooth peaks and dips, are left out.", "A reflectance is a flat surface's at normal incidence, and the colour is that of its mirror reflection in daylight. They and ε are means over polarisations. The film is free-standing and has that mean ε, and the sunlight is AM1.5G. The sphere is far smaller than the wavelength, and a value for a range is a mean over photon energy.", "The lowest plasmon is taken as the first energy at which ε₁ rises through zero with an ε₂ under 2, or under 5 if that zero is sharp. The strongest peak of energy loss can lie far higher. Over 8 eV ε₁ often grazes zero, so the plasmon can be many eV wide, and another zero could have counted. Its energy hasn't been tested against measurement."], "caution": "The crystal's structure or ground state is in some doubt; see the notes after the results.", "values": {"unscreened_plasma_energy_of_free_electrons_eV": 4.98, "least_unscreened_plasma_energy_over_polarisations_eV": 4.93, "polarisation_of_plasmon_and_onset": "none, as they are those of the mean ε", "lowest_plasmon_eV": 14.93, "interband_onset_eV": null, "reflectance_percent": {"450 nm": 69, "550 nm": 70, "633 nm": 74, "650 nm": 75}, "permittivity_at_633_nm": {"ε1": -19, "ε2": 23}, "interband_ε2": {"0.5 eV": 145, "0.75 eV": 106, "1 eV": 66, "1.25 eV": 51, "1.5 eV": 35, "2 eV": 22, "3 eV": 13, "5 eV": 5.0}, "plasmonic_quality_−ε1/ε2_at_633_nm": 0.83, "colour_CIELAB": {"L*": 87, "a*": 2, "b*": 1, "C*": 2}, "sunlight_absorbed_by_an_opaque_piece_percent": 25, "daylight_through_a_10_nm_film_percent": 18, "width_of_hyperbolic_range_eV": 0.0, "absorption_of_a_small_sphere_in_water_um2_per_um3": {"400 to 700 nm": 11, "700 to 1350 nm": 2.5}, "mean_interband_ε2_from_800_to_2500_nm": 76}, "structure": {"cell": {"a": 6.956, "c": 16.089}, "sites": [["Pt", "3a", 0, 0, 0], ["Au", "3b", 0, 0, 0.5], ["Bi", "18f", 0.0182, 0.2975, 0.752]], "relaxed_in": "r²SCAN+rVV10", "starting_structure": "a calculated one from the Alexandria database"}, "ground_state": {"method": "r²SCAN+rVV10", "program": "dft", "energy_above_hull_meV_per_atom": 60, "magnetic_order": "none"}, "notes_on_the_results": {"notes": ["The free electrons' plasma energy is 4.98 eV (4.9 across c and 5.1 along c). With the transitions between bands, the lowest plasmon lies at 14.93 eV, where the mean ε₁ rises through zero and ε₂, with the free electrons' part, is 0.88.", "The mean ε₂ of the transitions between bands is already over 1 at 0.3 eV, the lowest energy that is looked at, so no onset is given. A clear window, in which it stays under 1 just above the plasmon, is looked for only where the plasmon lies under 5 eV.", "The absorption of a small sphere of it in water has no strong, clear peak between 0.5 and 5 eV, but rises to 103 μm² per μm³ by 5 eV. The sphere's plasmon needs ε₁ near −3.5 and a small ε₂.", "The remaining notes are on the crystal's structure and ground state.", "Spin–orbit coupling takes the ground state's density of states at the Fermi level from 0.44 to 0.63 per eV per atom. So large a change may come from a sharp peak, and is then unreliable."]}, "run_times": {"this_property": ["r²SCAN+rVV10 single point with independent-particle optics (8 atoms, 324 k-points, 132 bands, k·p interpolation between the k-points): 66 s on 16 vCPUs (Intel Xeon)."]}}